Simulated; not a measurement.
{"formula": "Cd2AsBr", "space_group": "I-42d", "property": "spin–orbit splittings at the band edges", "method": {"name": "r²SCAN with spin–orbit coupling", "program": "dft", "known_error": "In our tests on 11 semiconductors with no atom heavier than tellurium, r²SCAN's split-off energies were typically 5% under the measured ones (in Carrier and Wei, arXiv:cond-mat/0403409), while its gaps are usually too narrow, and its spin splittings have had only one test against measurement (Sakano et al., arXiv:1205.3005)."}, "notes": ["The bands, and so the gap, were made self-consistent with spin–orbit coupling, with no atom moved.", "Coordinates of k are in the reciprocal axes of the conventional cell."], "caution": "The crystal's structure or ground state is in some doubt; see the notes after the results.", "structure": {"cell": {"a": 6.155, "c": 12.921}, "sites": [["Cd", "8d", 0.1991, 0.25, 0.125], ["As", "4a", 0, 0, 0], ["Br", "4b", 0, 0, 0.5]], "relaxed_in": "r²SCAN+rVV10", "starting_structure": "a calculated one from the Alexandria database"}, "values": {"r²SCAN_gap_without_the_coupling_eV": 0.98, "r²SCAN_gap_with_the_coupling_eV": 0.97, "valence_top_at": "near k = (0.3, 0.3, 0)", "conduction_bottom_at": "Γ", "valence_spin_splitting_meV": 24, "conduction_spin_splitting_meV": 0, "conduction_spin_splitting_coefficient_α_eV_Å": 0.05}, "ground_state": {"method": "r²SCAN+rVV10", "program": "dft", "energy_above_hull_meV_per_atom": 48, "magnetic_order": "none"}, "notes_on_the_results": {"notes": ["Without the coupling, neither edge is a threefold level that lies clear of the other bands, so no split-off energy is given.", "Spins at the valence edge: the band's two branches lie 24 meV apart. The edge is a valley away from the k-points at which time reversal makes them meet, so it has no linear coefficient. Of such points the band comes nearest to the edge at Γ, 8.2 meV lower, near which its branches part by 2αk, with α of 0.05 eV Å across [0 0 1] and next to nothing along it.", "Spins at the conduction edge: the band's two branches lie within 1 meV of each other. Near Γ they part by 2αk, with a linear coefficient α of 0.05 eV Å across [0 0 1] and next to nothing along it. The spins turn the opposite way to k as k goes round the point, in Dresselhaus's pattern. Their component along any one axis makes up at most 50% of their squared length, with each direction of k weighted by its splitting squared. Rashba's pattern makes up 0% of the spins' squared length, with the same weights.", "The remaining notes are on the crystal's structure and ground state.", "At its size, the gap in r²SCAN+rVV10 is typically 20 to 40% too narrow, by our tests, and can be under half the real one."]}, "run_times": {"this_property": ["r²SCAN single point, 2 runs (8 atoms): 14 s (36 k-points) and 21 s (147 k-points) on 4 vCPUs (Intel Xeon).", "r²SCAN single point with band energies, 2 runs (8 atoms, 5×5×5 k-mesh): 21 s (bands at 10 k-points) and 47 s (bands at 62 k-points) on 4 vCPUs (Intel Xeon).", "r²SCAN+SOC single point with band energies (8 atoms, 75 k-points, with a search for the band edges over many further k-points): 49 s on 16 vCPUs (Intel Xeon).", "Together these used 20 vCPU-minutes."]}}